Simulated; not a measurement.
{"formula": "Cu3AsS", "space_group": "P2_1/m", "property": "Bader charges", "method": {"name": "r²SCAN, with Bader's analysis of the density", "program": "our DFT code", "known_error": "In our tests on over 100 crystals, our DFT code's and VASP's mean charges of an element differed by 0.01 e in the median, and by about 0.3 e at most, in perchlorates, where our DFT code's match a calculation with all the electrons."}, "notes": ["Sites are numbered by element in the order of the structure's list, and are given only where an element's atoms differ by 0.05 e or more.", "A Bader charge is not an oxidation state: in a salt it's usually smaller, and in an alloy it also counts how the atoms share the space.", "Our own script averages the atoms' charges, and gives any maximum of the density on a bond between two like atoms of a non-metal or metalloid to those atoms.", "Electrons between the atoms, as in an electride, count as an atom's unless the density has a maximum there."], "structure": {"cell": {"a": 5.595, "b": 3.917, "c": 7.618, "beta": 92.28}, "sites": [["Cu", "2e", 0.0005, 0.25, 0.365], ["Cu", "2e", 0.4976, 0.25, 0.3702], ["Cu", "2e", 0.9706, 0.25, 0.8751], ["As", "2e", 0.2556, 0.25, 0.6328], ["S", "2e", 0.2415, 0.25, 0.1278]], "relaxed_in": "r²SCAN", "starting_structure": "a calculated one from the Alexandria database"}, "values": {"mean_charges_e": {"Cu": 0.4, "As": -0.43, "S": -0.77}, "charges_of_unlike_sites_e": {"Cu1": 0.34, "Cu2": 0.36, "Cu3": 0.5}, "mean_basin_volumes_Å3": {"Cu": 12.9, "As": 20.8, "S": 23.9}}, "ground_state": {"method": "r²SCAN", "program": "our DFT code", "energy_above_hull_meV_per_atom": 56, "magnetic_order": "none"}, "run_times": {"this_property": ["Our DFT code, r²SCAN single point with Bader charges (10 atoms, 540 k-points): 18 s on 16 vCPUs (Intel Xeon)."]}}